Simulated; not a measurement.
{"material": "ZrO2 with Sr on 9.38% of the cation sites and compensating vacancies on 4.69% of the O sites, stress-free", "series": ["Fluorite oxides with 3 Sr on cation sites and 3 anion vacancies, in a cell of 32 formula units, stress-free: the host changes", "ZrO2 with n Sr on cation sites and n anion vacancies, in a cell of 32 formula units, stress-free: the number n changes", "ZrO2 with 3 X on cation sites and 3 anion vacancies, in a cell of 32 formula units, stress-free: the element X changes"], "method": "Plane-wave PAW DFT in our DFT code, with static nuclei, in a neutral periodic cell of 32 formula units, Zr29Sr3O61. Structures were searched with the learned potential PET-MAD, which also proposed the steps, and relaxed on r²SCAN+rVV10's forces at the k-point (¼, ¼, ¼). Values in r²SCAN, PBEsol and LDA are each relaxed again in that functional, on its own lattice, and HSE06's are single points on the r²SCAN+rVV10 structures. Energies, gaps and charges are taken on four k-points that include Γ, after a search for lower electronic states, which also tries spin in the main method, and in the others if the gap is narrow. A gap is between the last filled and the first empty level there, a defect's included. The smooth cutoff is centred at 570 eV, or 510 eV in HSE06. The cell's edges are free and its angles held. The polar phase's long axis is a, its polar and spacer layers alternate along b, and its polar axis is c. Space groups are those of the pure oxides. The starting state was tested for a plateau by relaxing its atoms further, towards 0.001 eV/Å, and then its cell if they moved, and any fall of over 0.5 meV per formula unit was kept. The reversed states and any minimum on a route weren't tested so. The cations are in one fixed quasi-random arrangement. Coordinations are Hoppe's effective ones, with their weighted bond lengths. The dopants' and vacancies' sites aren't searched again in the reversed state, so it can differ in energy. Uniform reversal is a climbing elastic band on which the rows of anions along c are held in step, as is the ions' net shift along a and b. The atoms are otherwise free. A barrier is its top over the starting state. That top wasn't tested for a second unstable direction, so a lower way may lie beside it. The polarisation is half the charge that a reversal moves along c, by Berry phases. Those phases, and the images' and the reversed state's energies, are at (¼, ¼, ¼). The steepest slope is the field along c at which the band's own path would run downhill throughout. Nothing is relaxed in a field, so it only estimates the intrinsic coercive field. Real films switch by nuclei and moving walls, at lower fields.", "known_errors": ["The checks against measurements give mean differences, for r²SCAN+rVV10 unless another method is named. Our marks were set beforehand. A value's is in brackets, and changes between compositions or stresses have to be within 50% of their size, with 80% going the right way.", "The polarisation by the tetragonal route, against spontaneous ones inferred from Y-doped HfO2 films: 12% off on 3 values (mark 20%). This met our marks.", "That polarisation, against √3 times the remanent one of (111) HfO2 films with Ce, Y or Zr: 2.1 times as large on 5 values (mark 20%); the changes are 46% off; 2 of 2 go the right way. This missed our marks. A remanent value counts only the part of a film that is polar and switches.", "The steepest slope of a uniform reversal's energy against its polarisation, on the route where it's least, against the coercive fields along c of (111) HfO2 films with Ce, Y or Zr: 7.7 times as large on 5 values (mark 50%). This missed our marks. Films switch by nuclei and moving walls.", "Barriers have no measured values. Other dopants weren't checked, nor the effects of vacancies or strain.", "VASP's r²SCAN+rVV10 differs by 4% on 22 barriers (of 74 meV per formula unit on average).", "In undoped crystals, on 24 barriers (of 106 meV per formula unit on average), the differences from the RPA are 5% for r²SCAN+rVV10, 7% for r²SCAN, 5% for PBEsol, 9% for LDA and 12% for HSE06.", "The free path is searched twice, the second time harder, and the lower sound one is kept. ", "Our DFT code warns that the Berry phases' mesh is coarse, but 2×2×4 k-points changed 15 polarisations by 0.3% at most.", "Another quasi-random arrangement of the dopants changed 48 uniform barriers by 11% on average, and 37 meV per formula unit at most."], "doubts": ["Some of these results are doubtful; see the notes after them."], "starting_state": {"r²SCAN+rVV10": {"a_b_c_A": [5.285, 5.111, 5.168], "volume_per_cation_site_A3": 34.89, "by_element": {"Sr": {"coordination": 6.8, "bond_A": 2.473, "bader_charge_e": 1.6}, "Zr": {"coordination": 6.3, "bond_A": 2.133, "bader_charge_e": 2.67}, "O": {"coordination": 3.2, "bond_A": 2.142, "bader_charge_e": -1.35}}, "mean_anion_shifts_from_fluorite_A": {"tetragonal_along_a": 0.312, "polar_along_c": 0.223, "antipolar_along_c": 0.237}}, "gap_eV": {"r²SCAN+rVV10": 4.02, "HSE06": 5.11}}, "uniform_reversal": {"by the tetragonal structure": {"motion": "The threefold oxygens go back through their fluorite sites, and the same layers end polar.", "no_band_to_a_reversed_state": "In r²SCAN+rVV10 the reversed state relaxed to a structure nearer to the cubic phase. It ended 0.38 Å rms from the pure cubic phase, with 6 atoms over 0.7 Å from its sites, and 23% of the way to the polar phase.", "r²SCAN+rVV10": {"tetragonal_minimum": "a distorted one, in which only 50% of the Hf and Zr that could have eight bonds keep them", "anions'_mean_travel_against_the_cations_A": 0.212, "effective_charge_of_an_anion_over_that_travel_e": -1.99, "images": {"charge_switched_uC_per_cm2": [0.0, 6.3, 14.4, 22.0, 29.1, 33.8, 36.8], "energy_meV_per_formula_unit": [0.0, 9.7, 16.2, 3.9, -13.7, -27.7, -41.0], "largest_force_left_eV_per_A": 0.03}}, "top": {"r²SCAN+rVV10": {"a_b_c_A": [5.236, 5.148, 5.163], "volume_per_cation_site_A3": 34.8, "by_element": {"Sr": {"coordination": 7.0, "bond_A": 2.474, "bader_charge_e": 1.6}, "Zr": {"coordination": 6.3, "bond_A": 2.133, "bader_charge_e": 2.68}, "O": {"coordination": 3.2, "bond_A": 2.143, "bader_charge_e": -1.35}}, "mean_anion_shifts_from_fluorite_A": {"tetragonal_along_a": 0.251, "polar_along_c": 0.131, "antipolar_along_c": 0.128}}, "gap_eV": {"r²SCAN+rVV10": 4.24, "HSE06": 5.34}}}, "with the layers changing roles": {"motion": "The spacer layers turn polar as the polar ones turn into spacers. Halfway is the Pbcn structure, or the tetragonal one where the antipolar shift vanishes.", "no_band_to_a_reversed_state": "In r²SCAN+rVV10 the reversed state relaxed to a structure nearer to the tetragonal phase. It ended 0.38 Å rms from the pure tetragonal phase, with 5 atoms over 0.7 Å from its sites, and 25% of the way to the polar phase."}, "across the cation planes": {"motion": "The threefold oxygens go on through a plane of cations, by the Pbcm structure. That moves charge the opposite way to the other two routes.", "no_band_to_a_reversed_state": "In r²SCAN+rVV10 the reversed state relaxed to a structure nearer to the tetragonal phase. It ended 0.32 Å rms from the pure tetragonal phase, with 3 atoms over 0.7 Å from its sites, and 19% of the way to the antipolar phase."}}, "notes_on_the_results": {"doubts": ["In LDA, the polar phase relaxed to a structure nearer to the tetragonal phase. It ended 0.30 Å rms from the pure tetragonal phase, with 3 atoms over 0.7 Å from its sites, and 18% of the way to the antipolar phase."]}, "run_times": ["tighter r²SCAN+rVV10 relaxations of the phases in our DFT code, 12 runs (93 atoms): 38 to 266 s each on 8 vCPUs (AMD EPYC, Intel Xeon).", "one route's r²SCAN+rVV10 relaxations and elastic bands in our DFT code, with starts and steps from PET-MAD, 3 runs (93 atoms): 533 to 1,324 s each on 4 vCPUs (AMD EPYC).", "r²SCAN+rVV10 single points in our DFT code, with a search for lower electronic states and Bader charges (93 atoms): 336 s on 16 vCPUs (AMD EPYC).", "the phases, bands and saddle relaxed again in r²SCAN, in our DFT code, with steps from PET-MAD (93 atoms): 159 s on 8 vCPUs (AMD EPYC).", "tighter r²SCAN relaxations of the phases in our DFT code (93 atoms): 239 s on 8 vCPUs (AMD EPYC).", "r²SCAN single points in our DFT code, with a search for lower electronic states (93 atoms): 186 s on 16 vCPUs (AMD EPYC).", "the phases, bands and saddle relaxed again in PBEsol, in our DFT code, with steps from PET-MAD (93 atoms): 112 s on 8 vCPUs (AMD EPYC).", "tighter PBEsol relaxations of the phases in our DFT code (93 atoms): 247 s on 8 vCPUs (Intel Xeon).", "PBEsol single points in our DFT code, with a search for lower electronic states (93 atoms): 30 s on 16 vCPUs (AMD EPYC).", "the phases, bands and saddle relaxed again in LDA, in our DFT code, with steps from PET-MAD (93 atoms): 248 s on 8 vCPUs (AMD EPYC).", "tighter LDA relaxations of the phases in our DFT code (93 atoms): 155 s on 8 vCPUs (Intel Xeon).", "LDA single points in our DFT code, with a search for lower electronic states (93 atoms): 21 s on 16 vCPUs (AMD EPYC).", "HSE06 single points in our DFT code, with a search for lower electronic states (93 atoms): 40 s on one H200.", "r²SCAN+rVV10 single points in our DFT code, with a search for lower electronic states and Berry phases (93 atoms): 121 s on 16 vCPUs (AMD EPYC).", "r²SCAN+rVV10 single points in our DFT code, with a search for lower electronic states, 2 runs (93 atoms): 66 to 70 s each on 16 vCPUs (AMD EPYC)."]}